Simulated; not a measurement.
{"formula": "CeS2", "space_group": "Pnma", "property": "magnetic ground state among collinear orders", "method": {"name": "r²SCAN", "program": "dft", "known_error": "On compounds of Ce, Yb and the actinides in our tests, it told rightly whether a magnet has a net moment or is an antiferromagnet in 29 of 41, and gave moments to 30 of 43 that have no magnetic order. Its competing phases and elements may have used any of our builds. Put on one zero, their energies agreed within 0.13 meV per atom in nine of ten, but about one magnetic run in fifty ended in another state."}, "notes": ["The moments are spins alone, and a site's is that within a sphere whose radius is about 0.4 of its atom's shortest bond.", "The polarisation is averaged over about 0.1 eV.", "r²SCAN leaves the 4f electron of trivalent Ce at the Fermi level, which can make an insulator a metal. A partly filled 4f shell has several states in r²SCAN, and a calculation can end in one that is up to 0.1 eV per atom above the lowest.", "r²SCAN can give a metal moments that are too large, or that the real one lacks, and can choose the wrong order.", "The moment on Ce is the spin alone, without the orbital moment, which opposes the spin and is usually larger."], "caution": "Some of these results are doubtful; see the notes after them.", "values": {"magnetic_order": "ferromagnetic", "kind_of_order_is_decided_in_this_method": false, "net_moment_μB_per_formula_unit": 1.0, "magnetisation_T": 0.17, "site_moments_μB": {"Ce": 0.98}, "spin_polarisation_at_fermi_level_percent": 97, "whole_band_gap_of_the_insulating_spin_eV": 0.95, "list_of_orders": [{"order": "parallel spins", "energy_meV_per_magnetic_atom": 0}, {"order": "spins opposed in none of the Ce–Ce pairs at 4.05 Å, all at 4.51 Å, none at 4.56 Å, none at 5.59 Å, none at 5.94 Å and all at 6.06 Å", "energy_meV_per_magnetic_atom": 0.5}, {"order": "spins opposed in none of the Ce–Ce pairs at 4.05 Å, none at 4.51 Å, all at 4.56 Å, none at 5.59 Å, none at 5.94 Å and none at 6.06 Å", "energy_meV_per_magnetic_atom": 0.6}, {"order": "spins opposed in 1/4 of the Ce–Ce pairs at 4.05 Å, 1/4 at 4.51 Å, 1/4 at 4.56 Å, 1/4 at 5.59 Å, 1/4 at 5.94 Å and 1/4 at 6.06 Å", "energy_meV_per_magnetic_atom": 0.6}]}, "structure": {"cell": {"a": 8.08, "b": 16.289, "c": 4.106}, "sites": [["Ce", "8d", 0.1293, 0.1115, 0.2197], ["S", "4c", 0.1018, 0.25, 0.6612], ["S", "4c", 0.3937, 0.25, 0.1459], ["S", "8d", 0.1252, 0.5671, 0.241]], "relaxed_in": "r²SCAN", "starting_structure": "a calculated one from the Materials Project"}, "ground_state": {"method": "r²SCAN", "program": "dft", "energy_above_hull_meV_per_atom": 7}, "notes_on_the_results": {"notes": ["By their coarse meshes of k-points, the list's energies can be several meV off.", "The magnetic order is undecided, since the lowest states are too close to rank with confidence. One of them has opposed spins and no net moment, and the values are for another. The pairs that S bridges at over 140° are Ce–S–Ce at 5.59 to 6.10 Å (151 to 169°).", "This is the lowest state found from 34 collinear starts. The list's distances and energies, per Ce, are from rougher runs with fewer k-points, on the structure relaxed from parallel spins. With the full k-points, and relaxed only where that promised a gain, the best other state lies 0.5 meV per Ce higher. The list leaves out further states, from +0.8 up.", "It is a half-metal, with its gap in the minority spin.", "The ground state's bands, in r²SCAN, touch or overlap only slightly, and that functional can close a real gap."]}}